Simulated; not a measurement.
{"reaction": "[TiO(H₂O)₅]²⁺ + HSO₄⁻ + H⁺ ⇌ [Ti(SO₄)(H₂O)₅]²⁺ + H₂O", "what": "Exchange of hydroxide, oxide or water for HSO₄⁻, and a proton, to give Ti(IV) with 1 × sulfate, at a net charge of +2", "ligand": {"name": "sulfate", "as_a_neutral_molecule": "H₂SO₄", "SMILES_without_its_movable_protons,_and_with_its_donors_numbered": "[O-:1]S([O-:2])(=[O:3])=[O:4]"}, "about": "An equilibrium in water at 25 °C and infinite dilution, of the sort that decides what wet etches, cleans and polishes dissolve and keep in solution. A complex here has one central atom, and is given in its lowest form found, with whatever number of bound waters that has. Ions and ligands are crossed to fill series, so many of these species would really precipitate, polymerise or react further, or form too slowly to be seen, and none of that is considered.", "series": ["Exchange of hydroxide, oxide or water for HSO₄⁻, and a proton, to give M(IV) with 1 × sulfate, at a net charge of +2", "Exchange of hydroxide, oxide or water for L, with a charge of −1, and a proton, to give Ti(IV) with 1 × L, at a net charge of +2", "Exchange of hydroxide, oxide or water for HSO₄⁻, and a proton, to give Ti(IV) with n × sulfate, at a net charge of +2", "Exchange of hydroxide, oxide or water for HSO₄⁻, and a proton, to give Ti(IV) with 1 × sulfate, at a net charge of q"], "method": {"solvent": "There are two models of the water, both inside a continuum. The fuller one gives each solute 12 explicit outer waters, beyond any that are bound to its centre. The other has no outer waters. The continuum has no hydrogen bonds, and hydrates small or highly charged ions too weakly, so without outer waters a reaction that neutralises charge is often too favourable by many powers of ten.", "structures": "The learned potential OrbMol-v2, with a cheap continuum and corrections from DFT, searched the number of bound waters, the donors, the protons' places, the shape and the conformation. The lowest forms were then relaxed in B3LYP-D4 by PySCF, in C-PCM water with SMD's radii, with def2-SVP on H to F, def2-TZVP on heavier atoms (less the main groups' f functions), and diffuse functions on N, chalcogens and halogens. They were ranked by their free energy in ωB97M-V, the main method, less 8 kJ/mol for each bound water, which is our estimate of its gain from outer waters. The lowest was given outer waters, as were any close second and any likely form with one or two more bound waters, which may last only among outer ones. The lowest of those was then taken, by that method and the potential's vibrations, or by DFT's own where those were in doubt. It's used in every method. The model with no outer waters uses the form from which that cluster was begun, which needn't be its own lowest. Except under its clusters, a species is described below as it is with no outer waters.", "outer_waters": "The learned potential searched about 250 arrangements of the outer waters on that form, and B3LYP-D4 relaxed the whole of the likeliest cluster in which the solute keeps its protons and ligands. Its vibrations are from one-sided differences of DFT's forces, less the potential's estimate of their anharmonic error. A solute X has the chemical potential of X(H₂O)₁₂, less that of (H₂O)₁₂ at a twelfth of the liquid's concentration. One minimum so stands for the liquid's many arrangements. Bound waters may come off as it relaxes, which leaves more than 12 outer ones, and those further ones are subtracted at water's own chemical potential. The solute's conformation isn't searched again among the waters, so it may keep an inner hydrogen bond that they would really open. A free ligand, or an ion with only water's ligands, usually has the mean of two or three independent searches. Any CCSD(T) value with outer waters is ωB97M-V's, plus what CCSD(T) changes in the reaction without them, in which each proton is for this counted as H₃O⁺ less H₂O. There is none if a species has another form among the waters.", "free_energies": "All methods share the terms for nuclear motion: a rigid rotor with B3LYP-D4's unscaled harmonic vibrations, from differences of its forces, with Grimme's free-rotor entropy for modes under about 100 cm⁻¹. Small imaginary wavenumbers, which waters' nearly free turns often give, count as real. The terms include the spin's multiplicity and the symmetry number, which for a complex and its clusters is that of its donors on the nearest ideal polyhedron, halved if it's chiral and its ligand isn't. A linear complex has the whole molecule's, if that is larger. Other forms, conformers and orbital degeneracy aren't counted. Solutes are at 1 mol/L, and water is the pure liquid.", "stand_ins": "So it searched again, with a closed-shell element standing in for the centre, for the outer waters of [TiO(H₂O)₅]²⁺, and for the outer waters of [Ti(SO₄)(H₂O)₅]²⁺. DFT relaxed both results with the real element, and the second was taken if it was clearly lower or a new form.", "energies": "Final energies are single points by PySCF, in the def2-TZVPD basis with density fitting, in SMD's continuum of water at 25 °C, with SMD18's radii for Br and I and at least 2 Å for each metal. Elements past Kr have def2's scalar-relativistic core potentials, and there is no other relativity, no spin–orbit coupling and no counterpoise correction. The second continuum is C-PCM, with 1.2 times the van der Waals radii (1.32 Å for H, and at least 2.4 Å for metals) and no surface tensions. The values in a vacuum are on the same structures. There most ions with two or more negative charges don't bind their last electrons, which only the basis holds in. CCSD(T) is a composite estimate of its basis limit in a vacuum, with ωB97M-V's solvation energy added: Hartree–Fock in quadruple zeta, MP2's correlation extrapolated from triple and quadruple zeta (both by PySCF), and Psi4's DLPNO-CCSD(T) less its local MP2 in triple zeta, with its normal cut-offs, but for a tight one on pairs and looser ones on triples. The bases are jun-cc-pV(n+d)Z for H, B to F and Al to Cl, cc-pwCVnZ for the d block, and aug-cc-pwCVnZ less its highest diffuse shell for the heavier p block, with core potentials from Cu on. The d block's outer cores and the heavier p block's d shells are correlated, and other cores are frozen. On 14 small reactions of ours, the local approximation was 0.014 eV (0.6% of their mean size) from canonical CCSD(T) on average, and at most 0.04 eV (3%), and bound every complex a little too weakly. The local approximation can err more for a metal's oxo ions than for other species. On seven such reactions it was within 0.04 eV of canonical CCSD(T) for four, and off by 1.0, 2.2 and 2.3 powers of ten for the rest, the last being for HMnO₄'s pKa with no outer waters, which it puts at −2.0 against the canonical −4.3 (about 50% off).", "water": "With outer waters, a water molecule's chemical potential is the step from (H₂O)₁₂ to (H₂O)₁₃, by the means of about 16 searches of each. Without them, it's that of one molecule in the continuum, at 55.34 mol/L.", "protons": "With outer waters, the proton's chemical potential is calculated, as the step from (H₂O)₁₂ to H⁺(H₂O)₁₂. Without them it isn't calculated: its hydration free energy is −1112.5 kJ/mol, which Tissandier and colleagues derived from measurements (as given by Kelly, Cramer and Truhlar, J. Phys. Chem. B 111, 408).", "properties": "Charges, spins and Wiberg's bond orders are of ωB97M-V's orbitals in SMD, in intrinsic atomic orbitals that are built on the free atoms' Hartree–Fock orbitals. The frontier levels are that calculation's too, where the lowest empty one is often a diffuse state, and the dipole is about the centre of mass.", "tests": "Of 464 species that were searched again with twice the starts, 13 came out over 14 kJ/mol lower with outer waters, which is 2.5 powers of ten in a constant, and 13 as much higher. The largest fall was 25 kJ/mol. Of 925 searches of outer waters on ions that had several, 1 ended over 25 kJ/mol above their middle one, or the lower of two. Such a stray is left out, but wouldn't be noticed in a complex with a ligand, which nearly always has only one. In 189 reactions with no outer waters, ωB97M-V/def2-QZVPPD was 2.9 kJ/mol from the main method on average (4.2% of their free energies' mean size). In 189 reactions with no outer waters, ωB97M-V by Psi4 was 0.9 kJ/mol from the main method on average (1.3% of their free energies' mean size).", "runs": "The runs below include those on rival forms, whose warnings needn't apply to the forms that are used."}, "results": [{"model": "with 12 outer waters", "equation": "[TiO(H₂O)₅]²⁺ + HSO₄⁻ + H⁺ ⇌ [Ti(SO₄)(H₂O)₅]²⁺ + H₂O", "known_error": "We found too few measured constants of this sort to check it. As a rough guide, this is the check of our binding constants. Against 553 binding constants that were measured, or follow from measured constants, ωB97M-V's values with 12 outer waters were 2.5 powers of ten off on average (50% of their mean size), with a mean error of +1.8.", "scatter": "Independent searches of one solute's outer waters scatter by about 6 kJ/mol, which here is a standard deviation of about 1.4 in the value.", "log₁₀ K of exchange": {"ωB97M-V": -5.5, "PBE0-D3(BJ)": -5.7, "r²SCAN-D4": -2.9}}, {"model": "with no outer waters", "equation": "[TiO(H₂O)₅]²⁺ + HSO₄⁻ + H⁺ ⇌ [Ti(SO₄)(H₂O)₅]²⁺ + H₂O", "known_error": "We found too few measured constants of this sort to check it. As a rough guide, this is the check of our binding constants. Against 553 binding constants that were measured, or follow from measured constants, ωB97M-V's values with no outer waters were 9.3 powers of ten off on average (185% of their mean size), with a mean error of +9.3.", "log₁₀ K of exchange": {"ωB97M-V": -15.2, "PBE0-D3(BJ)": -11.4, "r²SCAN-D4": -9.7, "LC-ωPBE-D3(BJ)": -13.9}, "in_another_continuum": {"ωB97M-V in C-PCM": -17.4}}], "free_energy's_parts_kJ_per_mol": {"ωB97M-V energy in a vacuum": -1205.6, "ωB97M-V SMD solvation": 99.3, "the protons' cited hydration": 1112.5, "B3LYP-D4 nuclear motion, with spin and symmetry": 80.6, "total with no outer waters": 86.8, "ωB97M-V change to the model with outer waters": -55.4, "total with 12 outer waters": 31.4}, "species": [{"species": "[TiO(H₂O)₅]²⁺", "spin": "singlet", "coordination_number": 6, "shape": "octahedral", "opposite_each_other": ["H₂O and H₂O", "H₂O and H₂O", "H₂O and O"], "bonds_to_the_centre": [{"donor": "O", "B3LYP-D4_lengths_Å": [1.616], "ωB97M-V_bond_orders": [2.12]}, {"donor": "H₂O", "B3LYP-D4_lengths_Å": [2.069, 2.074, 2.078, 2.078, 2.309], "ωB97M-V_bond_orders": [0.4, 0.4, 0.39, 0.39, 0.18]}], "ωB97M-V_charges_e": {"Ti": 1.46, "H₂O, on average": 0.22, "O": -0.54}, "most_positive_proton": {"on": "O", "ωB97M-V_charge_e": 0.457, "B3LYP-D4_bond_length_Å": 0.972}, "ωB97M-V_levels_eV": {"highest filled": -12.238, "lowest empty": -0.121}, "ωB97M-V_dipole_D": 10.23, "ωB97M-V_SMD_solvation_energy_kJ_per_mol": -983.9, "CCSD_T1_diagnostic": 0.0226, "B3LYP-D4_zero_point_energy_kJ_per_mol": 331.2, "symmetry_number": 4, "searched": {"relaxations by the learned potential": 264, "constitutions ranked by DFT": 16, "forms that DFT began to relax": 6}, "other_forms": [{"form": "[Ti(OH)₂(H₂O)₄]²⁺", "spin": "singlet", "shape": "octahedral", "donors": {"H₂O": 4, "OH": 2}, "free_energy_above_it_with_no_outer_waters_kJ_per_mol": {"ωB97M-V": 10.5, "PBE0-D3(BJ)": 5.5, "r²SCAN-D4": -2.2, "LC-ωPBE-D3(BJ)": 15.5}}, {"form": "[TiO(H₂O)₆]²⁺", "spin": "singlet", "shape": "pentagonal bipyramidal", "donors": {"O": 1, "H₂O": 6}, "free_energy_above_it_with_no_outer_waters_kJ_per_mol": {"ωB97M-V": 32.3, "PBE0-D3(BJ)": 35.7, "r²SCAN-D4": 27.1, "LC-ωPBE-D3(BJ)": 39.4}}], "forms_compared_with_outer_waters": {"about": "Each is from its own search, and as DFT left it. Their free energies are by ωB97M-V and the learned potential's vibrations, and are unsure by about 10 kJ/mol. ", "forms": [{"form": "[TiO(H₂O)₅]²⁺", "spin": "singlet", "shape": "octahedral", "donors": {"H₂O": 5, "O": 1}, "free_energy_kJ_per_mol": 0}, {"form": "[Ti(OH)₂(H₂O)₄]²⁺", "spin": "singlet", "shape": "octahedral", "donors": {"H₂O": 4, "OH": 2}, "free_energy_kJ_per_mol": 2}, {"form": "[TiO(H₂O)₆]²⁺", "spin": "singlet", "shape": "pentagonal bipyramidal", "donors": {"H₂O": 6, "O": 1}, "free_energy_kJ_per_mol": 41}]}, "its_clusters_with_outer_waters": [{"hydrogen_bonds_given_to_the_outer_waters": 9, "hydrogen_bonds_taken_from_them": 2, "ωB97M-V_charge_on_them_e": 0.73, "B3LYP-D4_bonds_to_the_centre_Å": {"O": [1.625], "H₂O": [2.032, 2.038, 2.077, 2.08, 2.508]}, "ωB97M-V_chemical_potential_less_that_with_no_outer_waters_kJ_per_mol": -43.9}, {"hydrogen_bonds_given_to_the_outer_waters": 10, "hydrogen_bonds_taken_from_them": 2, "ωB97M-V_charge_on_them_e": 0.79, "B3LYP-D4_bonds_to_the_centre_Å": {"O": [1.629], "H₂O": [2.034, 2.04, 2.065, 2.065, 2.54]}, "ωB97M-V_chemical_potential_less_that_with_no_outer_waters_kJ_per_mol": -38.7}]}, {"species": "HSO₄⁻", "spin": "singlet", "the_ligands'_movable_protons_are_on": {"sulfuryl O": 1}, "most_positive_proton": {"on": "O", "ωB97M-V_charge_e": 0.426, "B3LYP-D4_bond_length_Å": 0.975}, "ωB97M-V_most_negative_donor's_charge_e": -1.05, "ωB97M-V_levels_eV": {"highest filled": -10.128, "lowest empty": 0.955}, "ωB97M-V_dipole_D": 4.09, "ωB97M-V_SMD_solvation_energy_kJ_per_mol": -285.1, "CCSD_T1_diagnostic": 0.0152, "B3LYP-D4_zero_point_energy_kJ_per_mol": 70.0, "symmetry_number": 1, "searched": {"relaxations by the learned potential": 176, "constitutions ranked by DFT": 1, "forms that DFT began to relax": 2}, "its_clusters_with_outer_waters": [{"hydrogen_bonds_given_to_the_outer_waters": 1, "hydrogen_bonds_taken_from_them": 7, "ωB97M-V_charge_on_them_e": -0.15, "ωB97M-V_chemical_potential_less_that_with_no_outer_waters_kJ_per_mol": 0.4}, {"hydrogen_bonds_given_to_the_outer_waters": 1, "hydrogen_bonds_taken_from_them": 5, "ωB97M-V_charge_on_them_e": -0.09, "ωB97M-V_chemical_potential_less_that_with_no_outer_waters_kJ_per_mol": -2.5}, {"hydrogen_bonds_given_to_the_outer_waters": 1, "hydrogen_bonds_taken_from_them": 6, "ωB97M-V_charge_on_them_e": -0.1, "ωB97M-V_chemical_potential_less_that_with_no_outer_waters_kJ_per_mol": -0.9}]}, {"species": "[Ti(SO₄)(H₂O)₅]²⁺", "spin": "singlet", "coordination_number": 7, "shape": "pentagonal bipyramidal", "opposite_each_other": ["H₂O and H₂O"], "bonds_to_the_centre": [{"donor": "sulfuryl O of SO₄", "B3LYP-D4_lengths_Å": [1.967, 1.983], "ωB97M-V_bond_orders": [0.7, 0.68]}, {"donor": "H₂O", "B3LYP-D4_lengths_Å": [2.014, 2.016, 2.049, 2.059, 2.131], "ωB97M-V_bond_orders": [0.49, 0.49, 0.47, 0.47, 0.38]}], "ωB97M-V_charges_e": {"Ti": 1.6, "SO₄": -1.03, "H₂O, on average": 0.29}, "most_positive_proton": {"on": "O", "ωB97M-V_charge_e": 0.469, "B3LYP-D4_bond_length_Å": 0.975}, "ωB97M-V_levels_eV": {"highest filled": -11.449, "lowest empty": -1.895}, "ωB97M-V_dipole_D": 29.98, "ωB97M-V_SMD_solvation_energy_kJ_per_mol": -1138.9, "CCSD_T1_diagnostic": 0.027, "B3LYP-D4_zero_point_energy_kJ_per_mol": 378.9, "symmetry_number": 2, "searched": {"relaxations by the learned potential": 660, "constitutions ranked by DFT": 42, "forms that DFT began to relax": 13}, "other_forms": [{"form": "[Ti(HSO₄)(OH)(H₂O)₄]²⁺", "spin": "singlet", "shape": "octahedral", "donors": {"sulfuryl O of HSO₄": 1, "H₂O": 4, "OH": 1}, "the_ligands'_movable_protons_are_on": {"sulfuryl O": 1}, "free_energy_above_it_with_no_outer_waters_kJ_per_mol": {"ωB97M-V": -5.5, "PBE0-D3(BJ)": -6.8, "r²SCAN-D4": 1.8, "LC-ωPBE-D3(BJ)": -9.5}}, {"form": "[Ti(HSO₄)(OH)(H₂O)₅]²⁺", "spin": "singlet", "shape": "pentagonal bipyramidal", "donors": {"sulfuryl O of HSO₄": 1, "H₂O": 5, "OH": 1}, "the_ligands'_movable_protons_are_on": {"sulfuryl O": 1}, "free_energy_above_it_with_no_outer_waters_kJ_per_mol": {"ωB97M-V": 21.2, "PBE0-D3(BJ)": 23.9, "r²SCAN-D4": 25.8, "LC-ωPBE-D3(BJ)": 22.6}}], "B3LYP-D4_harmonic_wavenumbers_cm⁻¹": "51 59 88 118 140 157 184 202 210 212 216 230 245 252 259 269 293 313 321 332 338 347 370 379 408 450 463 496 539 554 556 610 659 681 692 699 721 765 852 910 1182 1312 1525 1574 1578 1581 1585 3684 3686 3697 3699 3705 3769 3770 3775 3786 3798", "B3LYP-D4_atoms_Å": "Ti 0.000 0.000 0.000; O -0.320 -1.491 -1.268; S 0.511 -0.960 -2.466; O 0.941 0.323 -1.697; O 1.643 -1.799 -2.728; O -0.337 -0.635 -3.575; O 1.281 -1.223 0.958; O -1.362 1.326 -0.673; O 1.435 1.430 0.372; O -0.517 0.795 1.908; O -1.606 -1.063 0.700; H 0.021 0.512 2.669; H -0.623 1.761 1.980; H -1.890 -1.910 0.315; H -2.186 1.522 -0.191; H -1.107 2.110 -1.193; H 1.071 -2.160 1.127; H 1.706 1.698 1.268; H 1.916 -0.917 1.632; H -1.910 -0.991 1.622; H 2.209 1.488 -0.217", "its_clusters_with_outer_waters": [{"hydrogen_bonds_given_to_the_outer_waters": 8, "hydrogen_bonds_taken_from_them": 4, "ωB97M-V_charge_on_them_e": 0.87, "B3LYP-D4_bonds_to_the_centre_Å": {"sulfuryl O of SO₄": [2.035, 2.048], "H₂O": [1.915, 1.984, 2.088, 2.089, 2.098]}, "ωB97M-V_chemical_potential_less_that_with_no_outer_waters_kJ_per_mol": -99.7}], "the_first_cluster's_B3LYP-D4_atoms_Å": "Ti 0.000 0.000 0.000; O -0.650 -1.222 -1.492; S 0.393 -0.864 -2.554; O 1.103 0.199 -1.714; O 1.280 -1.993 -2.793; O -0.205 -0.309 -3.738; O 1.372 -1.279 0.646; O -1.404 1.193 -0.524; O 1.373 1.548 0.281; O -0.235 0.684 1.960; O -1.369 -1.340 0.855; H 0.014 0.075 2.710; H -1.106 1.119 2.219; H -1.492 -2.255 0.424; H -2.199 0.861 -1.105; H -1.632 2.145 -0.130; H 1.170 -2.064 1.270; H 1.453 1.707 1.237; H 2.233 -1.438 0.153; H -1.269 -1.498 1.807; H 2.316 1.416 -0.094; O -1.967 3.424 0.435; H -1.091 3.885 0.430; H -2.150 3.144 1.358; O 0.855 -3.134 2.332; H 0.578 -2.523 3.053; H 0.054 -3.621 2.080; O 3.466 -1.620 -0.897; H 3.013 -1.918 -1.710; H 4.139 -2.290 -0.698; O 0.552 4.333 0.005; H 0.928 3.430 -0.007; H 1.065 4.807 0.677; O 3.742 1.145 -0.658; H 3.787 0.168 -0.770; H 4.445 1.368 -0.028; O -3.611 -2.318 -1.839; H -4.483 -2.615 -1.538; H -2.965 -2.819 -1.293; O -3.940 -0.096 1.317; H -3.135 -0.557 1.005; H -4.341 0.262 0.510; O 0.283 -0.998 3.987; H -0.477 -1.028 4.591; H 1.040 -0.755 4.546; O 0.738 -4.291 -1.183; H 1.360 -4.260 -0.439; H 0.991 -3.533 -1.748; O -1.712 -3.654 -0.238; H -2.016 -4.357 0.357; H -0.827 -3.945 -0.592; O -2.515 1.820 2.603; H -2.727 1.891 3.546; H -3.160 1.173 2.212; O -3.293 0.367 -1.989; H -4.148 0.778 -1.790; H -3.430 -0.614 -1.891"}], "run_times": ["a search by a learned potential (OrbMol-v2, with a cheap continuum), with single points by B3LYP-D4 in C-PCM water in PySCF, 3 runs (3 to 20 atoms): 18 to 161 s each on 8 vCPUs (AMD EPYC, Intel Xeon).", "relaxation of the likeliest forms by B3LYP-D4 in C-PCM water, in PySCF, 5 runs (17 to 24 atoms): 244 to 927 s each on 8 vCPUs (AMD EPYC).", "a search by a learned potential (OrbMol-v2, with a cheap continuum), with single points and forces by B3LYP-D4 in C-PCM water in PySCF (20 atoms): 174 s on 8 vCPUs (Intel Xeon).", "relaxation of the likeliest forms by B3LYP-D4 in C-PCM water, in PySCF, 2 runs (3 to 6 atoms): 17 to 54 s each on 4 vCPUs (AMD EPYC).", "vibrations by B3LYP-D4 in C-PCM water, in PySCF, 2 runs (3 to 6 atoms): 5 to 44 s each on 4 vCPUs (AMD EPYC).", "def2-TZVPD single points in PySCF, in four functionals in SMD water, and in ωB97M-V also in C-PCM and a vacuum, 15 runs (3 to 24 atoms): 11 to 1,919 s each on 4 vCPUs (AMD EPYC).", "vibrations by B3LYP-D4 in C-PCM water, in PySCF, 7 runs (17 to 24 atoms): 204 to 880 s each on 16 vCPUs (AMD EPYC).", "a search for forms with more bound waters by a learned potential (OrbMol-v2, with a cheap continuum), with single points by B3LYP-D4 in C-PCM water in PySCF, 2 runs (20 to 24 atoms): 55 to 101 s each on 8 vCPUs (AMD EPYC, Intel Xeon).", "a search of outer waters by a learned potential (OrbMol-v2, with a cheap continuum), 11 runs (42 to 57 atoms): 442 to 1,646 s each on 32 vCPUs (AMD EPYC, Intel Xeon).", "relaxation with outer waters by B3LYP-D4 in C-PCM water, in PySCF, 19 runs (42 to 57 atoms): 547 to 3,938 s each on 16 vCPUs (AMD EPYC, Intel Xeon).", "a search of outer waters by a learned potential (OrbMol-v2, with a cheap continuum), with a closed-shell stand-in for the centre, 8 runs (53 to 57 atoms): 1,066 to 2,131 s each on 32 vCPUs (AMD EPYC, Intel Xeon).", "def2-TZVPD single points in PySCF, in three functionals in SMD water, 9 runs (42 to 56 atoms): 428 to 1,744 s each on 16 vCPUs (AMD EPYC, Intel Xeon).", "vibrations with outer waters by B3LYP-D4 in C-PCM water, in PySCF, 10 runs (42 to 57 atoms): 1,261 to 2,935 s each on 32 vCPUs (AMD EPYC, Intel Xeon).", "a search by a learned potential (OrbMol-v2, with a cheap continuum), with single points by B3LYP-D4 in C-PCM water in PySCF (24 atoms): 334 s on 16 vCPUs (AMD EPYC).", "a search by a learned potential (OrbMol-v2, with a cheap continuum), with single points and forces by B3LYP-D4 in C-PCM water in PySCF, 2 runs (24 atoms): 315 to 597 s each on 16 vCPUs (AMD EPYC, Intel Xeon).", "def2-TZVPD single points in PySCF, in three functionals in SMD water (57 atoms): 1,079 s on 32 vCPUs (AMD EPYC)."]}